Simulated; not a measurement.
{"formula": "BaHgS2", "space_group": "Pmc2_1", "property": "an insulator's quasiparticle gap, with spin–orbit coupling", "method": {"name": "G₀W₀ with spin–orbit coupling, starting from the crystal as relaxed in r²SCAN+rVV10", "program": "dft", "run_in": "G₀W₀ with spin–orbit coupling", "as_run": ["G₀W₀ from r²SCAN, by the DFT code, on the structure that r²SCAN+rVV10 relaxed in the DFT code, with the screening's full dependence on frequency and without phonons. Each band edge is then moved as spin–orbit coupling moves it in r²SCAN."], "by_quantity": ["band gap, least direct gap: G₀W₀ from r²SCAN, plus r²SCAN's shift by spin–orbit coupling"], "in_general": "One step of many-body perturbation theory corrects the band edges, usually r²SCAN's. With elements beyond Ni, each then moves as spin–orbit coupling moves it in r²SCAN. Excitons and phonons are left out. On 23 heavy-atom crystals it missed measured gaps by 0.2 eV on average and 0.9 at worst, mostly too wide. Beyond those, CsF's was 0.8 too narrow. Copper's filled d levels make gaps about 1 eV too narrow, probably partly because our basis is incomplete. The DFT code calculates the quasiparticle levels, and r²SCAN's with and without the coupling. Our own scripts extrapolate the first in plane waves and k-points, interpolate them onto the crystal's denser bands, and add the coupling's effect.", "caveats": ["No parameter was fitted to measurement, but r²SCAN is G₀W₀'s usual start here because it came nearest to measured gaps in tests, which may have included this crystal."]}, "notes": ["G₀W₀ from r²SCAN, by the DFT code, on the structure that r²SCAN+rVV10 relaxed in the DFT code, with the screening's full dependence on frequency and without phonons. Each band edge is then moved as spin–orbit coupling moves it in r²SCAN."], "caution": "Some of these results are doubtful; see the notes after them.", "values": {"band_gap_by_G₀W₀_plus_r²SCAN's_shift_by_spin–orbit_coupling_in_eV": 2.21, "least_direct_gap_by_G₀W₀_plus_r²SCAN's_shift_by_spin–orbit_coupling_in_eV": 2.27, "excess_of_the_least_direct_gap_over_the_band_gap_by_G₀W₀_plus_r²SCAN's_shift_by_spin–orbit_coupling_in_eV": 0.05}, "structure": {"cell": {"a": 4.218, "b": 14.363, "c": 7.337}, "sites": [["Ba", "2a", 0, 0.1015, 0], ["Ba", "2a", 0, 0.3911, 0.3221], ["Hg", "2b", 0.5, 0.142, 0.5035], ["Hg", "2b", 0.5, 0.3523, 0.8395], ["S", "2a", 0, 0.2234, 0.6155], ["S", "2b", 0.5, 0.0159, 0.2745], ["S", "2b", 0.5, 0.262, 0.1067], ["S", "2b", 0.5, 0.4688, 0.6142]], "relaxed_in": "r²SCAN+rVV10", "starting_structure": "a measured one from the Crystallography Open Database"}, "notes_on_the_results": {"notes": ["Band gap in G₀W₀, with spin–orbit coupling: 2.21 eV, indirect, from a point near k = (0.1, 0, 0) to the zone-boundary point k = (0, 0.5, 0). At their nearest, the two edges' k-points lie 0.26 Å⁻¹ apart. The least direct gap is 2.27 eV, at the zone-boundary point k = (0, 0.5, 0). Here k is in the reciprocal axes of the conventional cell. Without the coupling the band gap is 2.23 eV. The steps and the error that follow are of that gap.", "In r²SCAN without rVV10, G₀W₀'s two edge states lie 1.46 eV apart. With bare exact exchange in place of r²SCAN's exchange and correlation they would lie 6.9 eV apart, so screening takes back 4.7 eV. The quasiparticles' weights Z are 0.76 at the top and 0.78 at the bottom.", "Convergence: 30 k-points, with the screening and the empty bands cut off at 100 eV, give an unconverged 2.21 eV. Extrapolating the mesh, from 18 and 30 points, changes that by −0.02 eV. Extrapolating the basis, by runs with harder PAW files and cutoffs of up to 260 eV on a coarser mesh, and by a remainder that is fitted to higher cutoffs in small cells, changes it by +0.04 eV. An edge lies between the mesh's points, where the correction is interpolated. The numerical error is about ±0.08 eV, mostly from interpolating between the mesh's k-points."], "on_the_method": {"caveats": ["An edge lies between the mesh's points, where the correction is interpolated. The numerical error is about ±0.08 eV, mostly from interpolating between the mesh's k-points."], "uncertainty_of_the_calculation": {"band gap": "0.08 eV"}}}, "run_times": {"this_calculation": ["G₀W₀@r²SCAN quasiparticle energies with their ground state, 2 runs (16 atoms): 51 s (2 k-points, 2,223 bands, 165 eV screening cutoff) and 68 s (18 k-points, 1,093 bands, 100 eV screening cutoff) on 16 vCPUs (AMD EPYC).", "G₀W₀@r²SCAN quasiparticle energies with their ground state, 2 runs (16 atoms): 81 s (2 k-points, 4,316 bands, 260 eV screening cutoff) and 2.8 min (30 k-points, 1,093 bands, 100 eV screening cutoff) on 60 vCPUs (AMD EPYC).", "G₀W₀@r²SCAN quasiparticle energies with their ground state, 2 runs (16 atoms, 2 k-points): 22 s (1,093 bands, 100 eV screening cutoff) and 35 s (1,170 bands, 105 eV screening cutoff) on 4 vCPUs (AMD EPYC).", "r²SCAN+rVV10 single point with band energies, 2 runs (16 atoms, 24 k-points): 17 s (bands at 2 k-points) and 23 s (bands at 15 k-points) on 4 vCPUs (AMD EPYC).", "r²SCAN single point, 2 runs (16 atoms): 15 s (24 k-points) and 32 s (84 k-points) on 4 vCPUs (AMD EPYC).", "r²SCAN single point with band energies (16 atoms, 24 k-points, bands at 44 k-points): 10 s on 16 vCPUs (AMD EPYC).", "r²SCAN single point with band energies, 3 runs (16 atoms, 24 k-points): from 18 s (bands at 8 k-points) to 18 s (bands at 2 k-points) on 4 vCPUs (AMD EPYC), summing to 54 s.", "r²SCAN+SOC single point with band energies (16 atoms, 24 k-points, with a search for the band edges over many further k-points): 35 s on 16 vCPUs (AMD EPYC).", "Together these used 5.1 vCPU-hours."]}}